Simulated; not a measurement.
{"film": "amorphous In–Ga–Zn oxide (In:Ga:Zn = 3:2:1)", "defect": "two H in an oxygen vacancy", "method": "Plane-wave PAW DFT in VASP 6.6.1, with the potentials In_d, Ga_d_GW, Zn, O and H, at 450 eV, in a periodic amorphous cell of about 72 metal atoms, made self-consistent at the one k-point (¼, ¼, ¼). Each run begins with a rough one in PBEsol, which in a charged cell gives a BRMIX warning, as it starts from neutral atoms. Every run is a single point at a structure that r²SCAN relaxed in our DFT code, in a cell that a learned potential had quenched. A defect's structure is a minimum from a search about one site. It needn't be the lowest there, nor its charge the stable one. The cell has one defect for about 100 O, and a uniform background cancels any charge. Its O are matched to the perfect film's by the least movement, which also names any vacant site, and a distance from the defect is from the nearest of that site and its H. r²SCAN and LAK are meta-GGAs, and HSE06 is a screened hybrid. A quadrupole coupling, as NMR sees it, is C_Q = eQV_zz/h, where V_zz is the largest principal value in size of the electric field gradient at the nucleus, with the atoms at rest and no spin. η is that tensor's asymmetry, from 0 to 1, and near 1 the sign of C_Q means little. Q is 2.85783 for ²H, −25.58 for ¹⁷O, 772 for ¹¹⁵In, 107 for ⁷¹Ga and 122 for ⁶⁷Zn, in mb (Pyykkö, Mol. Phys. 116, 1328, 2018), the last good to 8%. The cores are frozen, so their polarisation is left out. The atoms described are any H, any hydroxyl's O, the nearest metal to any H on metal and, where electrons are trapped, the nearby metal or pair of metals whose spheres gain most s electrons in r²SCAN. Beside an H, those must also match the metals that hold the electrons in our DFT code. If that leaves no O or no metal, the most changed one is added, which is that within 4 Å whose 1s level the defect moves most, up or down. In, Ga and Zn count as bonded to O within 2.65, 2.35 and 2.5 Å, and to H within 2.45, 2.2 and 2.25, and H to O within 1.3.", "film's_making": "The film is modelled by 8 cubic, periodic and stoichiometric cells of 174 atoms, with no surface and no hydrogen of their own. A learned potential cooled each from a melt, at 10 K/ps from 1,900 to 700 K, at no pressure. r²SCAN relaxed the cells to zero pressure, though a cube keeps a shear stress of about 1 GPa, and aged them: it put a vacancy (neutral, and +2) or a proton at each O, or a hydride beside each metal atom, relaxed, undid that and relaxed again, and kept any form that was over 0.04 eV lower with no O–O or metal–metal bond. A wider search can still find lower ones. A sputtered or ALD film isn't made so, and its structure may differ.", "known_errors": "Against PySCF's r²SCAN with all electrons in 11 small molecules, the gradients at In, Ga and Zn were on average 10 to 12% too small with the usual potentials, and 2 to 4% with semicore ones, which free the next s and p shells. With either they were about 4% too small at O, and 3% too large at H. In four cells of amorphous InGaZnO₄, semicore potentials raised In's by 10%, Ga's by 9% and Zn's by 4%. No value here is corrected for that. In five defects' cells with the usual potentials, a cutoff of 600 eV or four k-points moved an element's in r²SCAN by under 1% on average. No larger cell was tried, and no second code has repeated a film.", "lab_check": "Against seven measured couplings of Zn, Ga and O in crystalline oxides and hydroxides, r²SCAN's median miss was 20%, which misses our bar of 15%, LAK's 20% and HSE06's 18%. r²SCAN's were 20 to 26% too small at three Ga, 43% at the one Zn, and up to 17% too large at three O. With semicore potentials, which we tried afterwards, its median miss was 18%. We found none at In or H, or in a film.", "series": "Quadrupole couplings: pairs of H in oxygen vacancies in amorphous In–Ga–Zn oxide (In:Ga:Zn = 3:2:1)", "cell": {"name": "cell 3, site 141", "atoms_with_no_defect": "In36 Ga24 Zn12 O102", "side_Å": 12.99, "film's_density_g/cm³": 6.15}, "charge": "+2", "hydrogen_is": "one H on metal and a hydroxyl", "metals_about_the_vacant_site_in_the_perfect_film": "In2GaZn", "atoms_within_4_Å_of_the_defect_or_described_below,_by_their_numbers_in_this_cell,_xyz_in_Å": "the vacant site: 0.02 0.14 0.47; H 173: 0.00 0.00 0.00; H 174: 2.15 0.55 1.51; O 148: 2.05 1.41 2.00; Ga 53: 1.32 0.26 -0.96; O 145: 2.60 -0.46 0.25; Zn 67: -1.81 0.12 0.21; Ga 49: 4.34 -0.18 0.90; O 159: -0.35 -0.43 2.78; O 161: -1.90 -0.93 -1.45; Ga 58: 2.22 3.08 0.86; O 147: 4.30 -0.22 2.79; In 16: 0.04 1.67 2.76; O 97: 1.61 2.09 -0.70; In 26: 0.45 -2.22 1.97; O 100: -0.28 1.38 -2.50; O 163: -2.04 2.10 0.04; In 18: 3.50 2.05 3.61; O 136: 2.39 -2.25 2.69; O 143: 1.63 -0.62 -2.52; O 111: 0.92 -2.97 0.00; In 11: -0.43 2.97 -0.97; Ga 57: 2.98 -1.20 4.07; O 151: 2.57 0.48 4.69; O 96: 0.44 3.39 1.52; O 86: -3.03 -0.45 1.64; Ga 48: -1.72 0.31 -2.86; O 122: 5.22 1.31 0.24; O 140: 3.37 3.68 2.20; O 137: -1.49 -2.88 1.24; Zn 62: 2.95 -2.42 -0.19; O 131: -2.00 1.94 3.10; In 21: -1.11 -3.53 -0.75; O 92: 4.97 -1.80 0.28", "nuclei": [{"nucleus": "²H of atom 173", "is": "an H on metal", "neighbours_(and_how_many_O_each_metal_has)": "Ga at 1.65 Å (3 O), Zn at 1.83 Å (3 O); nearest O at 2.57 and 2.65 Å", "C_Q_MHz": {"r²SCAN": 0.076, "LAK": 0.078, "HSE06": 0.079}, "η": {"r²SCAN": 0.11, "LAK": 0.11, "HSE06": 0.11}}, {"nucleus": "²H of atom 174", "is": "a hydroxyl's H", "neighbours_(and_how_many_O_each_metal_has)": "nearest O at 0.996 and 1.68 Å; its O has Ga at 2.02 Å (5 O), In at 2.16 Å (5 O), In at 2.27 Å (6 O)", "C_Q_MHz": {"r²SCAN": 0.198, "LAK": 0.196, "HSE06": 0.199}, "η": {"r²SCAN": 0.06, "LAK": 0.06, "HSE06": 0.06}}, {"nucleus": "¹⁷O of atom 148", "is": "a hydroxyl's O", "neighbours_(and_how_many_O_each_metal_has)": "Ga at 2.02 Å (5 O), In at 2.16 Å (5 O), In at 2.27 Å (6 O); H at 0.996 Å", "from_the_defect_Å": 1.0, "in_the_perfect_film": "Ga at 1.91 Å (5 O), In at 2.08 Å (5 O), In at 2.12 Å (6 O)", "moved_from_there_Å": 0.2, "in_the_perfect_film_in_r²SCAN": {"C_Q_MHz": 3.2, "η": 0.65}, "C_Q_MHz": {"r²SCAN": -4.54, "LAK": -4.8, "HSE06": -4.56}, "η": {"r²SCAN": 0.62, "LAK": 0.57, "HSE06": 0.61}}, {"nucleus": "⁷¹Ga of atom 53", "is": "the nearest metal to an H on metal", "neighbours": "O at 1.82, 1.87 and 1.90 Å; H at 1.65 Å; nearest metal In at 3.23 Å", "from_the_defect_Å": 1.65, "in_the_perfect_film": "O at 1.83, 1.84, 1.88 and 1.89 Å; nearest metal In at 3.15 Å", "moved_from_there_Å": 0.08, "in_the_perfect_film_in_r²SCAN": {"C_Q_MHz": -16.8, "η": 0.83}, "C_Q_MHz": {"r²SCAN": -16.5, "LAK": -16.6, "HSE06": -17.1}, "η": {"r²SCAN": 0.26, "LAK": 0.27, "HSE06": 0.22}}], "other_atoms_within_4_Å": {"columns": "the atom (and its neighbours), its distance from the defect in Å, C_Q in MHz in the perfect film in r²SCAN, the same here in r²SCAN, LAK and HSE06, and η here in r²SCAN", "rows": ["O 145 (Ga2Zn, was InGa2Zn) 1.67 3.76 -4.08 -3.84 -4.29 0.76", "Zn 67 (3 O and 1 H, was 4 O) 1.82 9.1 22.4 22.9 22.8 0.36", "Ga 49 (4 O) 2.39 10.4 -7.8 -7.9 -8.3 0.51", "O 159 (In3, was In4) 2.40 3.61 -4.69 -4.40 -4.95 0.97", "O 161 (InGaZn) 2.57 2.64 3.23 3.02 3.34 0.47", "Ga 58 (5 O) 2.61 24.8 26.2 26.4 27.1 0.20", "O 147 (InGa3, was Ga3) 2.62 4.84 3.85 3.66 3.94 0.91", "In 16 (5 O, was 6 O) 2.69 -249 -151 -148 -159 0.92", "O 97 (In2Ga2) 2.73 -2.11 -2.56 -2.44 -2.61 0.49", "In 26 (5 O, was 6 O) 2.83 195 296 294 312 0.34", "O 100 (In2Ga) 2.87 4.09 3.38 3.22 3.50 0.62", "O 163 (In3Zn) 2.88 -2.29 1.90 1.78 1.95 0.90", "In 18 (6 O, was 5 O) 2.92 220 180 179 188 0.85", "O 136 (InGaZn) 3.05 6.76 5.76 5.43 5.92 0.56", "O 143 (InGa2) 3.07 6.16 6.31 5.90 6.54 0.59", "O 111 (In3Zn, was In4Zn) 3.11 -1.73 -1.90 -1.82 -1.99 0.38", "In 11 (5 O, was 6 O) 3.15 255 330 327 347 0.64", "Ga 57 (5 O) 3.21 -25.4 -29.1 -29.4 -30.3 0.61", "O 151 (In2Ga) 3.22 4.60 4.97 4.54 5.25 0.32", "O 96 (InGa2, was In2Ga2) 3.31 2.66 3.90 3.68 4.06 0.40", "O 86 (InGaZn2) 3.32 1.88 -1.96 1.95 -2.01 0.99", "Ga 48 (4 O) 3.36 18.5 -18.5 -18.5 -19.1 0.97", "O 122 (Ga2Zn) 3.41 -5.16 4.89 4.54 5.09 0.95", "O 140 (In2Ga, was In3Ga) 3.43 -1.95 2.65 2.40 2.85 0.64", "O 137 (In2GaZn, was In2Ga) 3.47 4.05 3.07 2.89 3.21 0.75", "Zn 62 (5 O) 3.52 -14.3 -11.0 -11.2 -11.1 0.90", "O 131 (In3) 3.78 5.72 5.01 4.68 5.23 0.44", "In 21 (5 O) 3.78 264 272 270 287 0.73", "O 92 (In2GaZn) 3.88 2.67 2.57 2.42 2.71 0.86"]}, "run_times": ["r²SCAN ground state, with core levels and field gradients, in VASP, 2 runs (174 to 175 atoms): 561 to 928 s each on 16 vCPUs (AMD EPYC).", "LAK ground state, with core levels and field gradients, in VASP (175 atoms): 934 s on 16 vCPUs (AMD EPYC).", "HSE06 ground state, with core levels and field gradients, in VASP (175 atoms): 3,254 s on 16 vCPUs (AMD EPYC)."]}